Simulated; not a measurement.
{"formula": "PaIrAl", "space_group": "P-62m", "property": "plasma frequency and Fermi velocity", "method": {"name": "r²SCAN", "program": "The DFT code and BoltzTraP2 26.3.1", "known_error": "In our tests on 28 metals, its plasma frequencies missed the measured ones by 13% in the median and were mostly too high, most of all in the magnets Fe and FeSn, at 1.7 and 2.6 times the measured."}, "notes": ["BoltzTraP2 interpolated the bands from 252 irreducible k-points. The sums over the Fermi surface are at 300 K, without spin–orbit coupling. The plasma frequency is Drude's, unscreened. All electrons are taken to have one mean free path λ, which isn't calculated. Correlations that make electrons heavier are left out.", "In reality an actinide's 5f bands are much changed by spin–orbit coupling and by correlation, which are left out, so these figures are only a rough guide wherever those bands reach the Fermi level.", "The remaining notes are on the crystal's structure and ground state.", "Few compounds of Pa have been made, so a missing competing phase is likelier than usual.", "DFT can miss strong correlation in the 5f bands of protactinium, so the real states at the Fermi level may be quite different."], "values": {"plasma_frequency_eV": 2.27, "rms_fermi_velocity_1e5_m_per_s": 2.91, "resistivity_times_mean_free_path_1e-16_ohm_m2": 32.0, "lowest_plasma_frequency_eV": 1.88, "highest_plasma_frequency_eV": 2.9, "resistivity_times_mean_free_path_along_best_axis_1e-16_ohm_m2": 19.1, "resistivity_times_mean_free_path_along_worst_axis_1e-16_ohm_m2": 48.3}, "structure": {"cell": {"a": 7.029, "c": 4.045}, "sites": [["Pa", "3f", 0.4194, 0, 0], ["Ir", "1a", 0, 0, 0], ["Ir", "2d", "1/3", "2/3", 0.5], ["Al", "3g", 0.7647, 0, 0.5]], "relaxed_in": "r²SCAN", "starting_structure": "a calculated one from the Alexandria database"}, "ground_state": {"method": "r²SCAN", "program": "dft", "energy_above_hull_meV_per_atom": 0, "magnetic_order": "none"}, "notes_on_the_results": {"notes": ["The plasma frequency is 1.88 eV in the ab plane and 2.90 along c, with a root mean square of 2.27. On their own k-mesh, these sums have 0.45 states per eV and atom at the Fermi level.", "The resistivity times λ is 48.3 × 10⁻¹⁶ Ω m² in the ab plane and 19.1 along c, with a harmonic mean of 32.0."]}, "run_times": {"this_property": ["r²SCAN single point with band energies (9 atoms, 360 k-points, bands at 56 k-points): 45 s on 4 vCPUs (Intel Xeon).", "r²SCAN single point with band energies, 4 runs (9 atoms, 360 k-points): from 18 s to 25 s (both of those: bands at 320 k-points) on 16 vCPUs (Intel Xeon), summing to 87 s.", "BoltzTraP2, band interpolation and Boltzmann transport, 3 runs (9 atoms, 8 bands): from 3 s (126 irreducible k-points) to 4 s (252 irreducible k-points) on 4 vCPUs (AMD EPYC), summing to 11 s.", "Together these used 27 vCPU-minutes."]}}